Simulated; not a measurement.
{"formula": "Ba3SbN", "space_group": "P6_3/mmc", "property": "vacancy", "of": {"defect": "N vacancy", "charge": 0}, "method": {"name": "r²SCAN+rVV10 supercell, relaxed in a fixed cell", "program": "dft", "known_error": "In 25 pure metals the vacancy's energy was 0.3 eV from the measured one on average and up to 1.1 eV off, and five vacancies other than O's in compounds with a gap were 0.2 to 1.1 eV too low; no alloy or metallic compound was checked, and of magnetic compounds only two oxides, whose O vacancies were 0.3 and 0.9 eV too high."}, "notes": ["It is in a supercell of 60 atoms that repeats every 13.0 Å.", "In the compound the chemical potential of N is at most its element's, and wherever it is lower, the vacancy costs less by as much.", "This functional tends to spread electrons that may really be localised, with a distortion and a deep level, and no starting structure was made to localise a single one.", "Only the neutral defect was calculated, though in a crystal with a gap a charged one may cost less.", "The values leave out spin–orbit coupling.", "The remaining notes are on the crystal's structure and ground state.", "Without spin–orbit coupling, a narrow gap in r²SCAN+rVV10 of a compound of Sb, Te, Hg or Tl can be too wide as well as too narrow."], "caution": "Some of these results are doubtful; see the notes after them.", "structure": {"cell": {"a": 7.529, "c": 6.627}, "sites": [["Ba", "6h", 0.8396, 0.6792, 0.25], ["Sb", "2c", "1/3", "2/3", 0.25], ["N", "2a", 0, 0, 0]], "relaxed_in": "r²SCAN+rVV10", "starting_structure": "a calculated one from the Materials Project"}, "values": {"formation_energy_with_its_atom_put_in_its_element_eV": 2.84, "the_same_with_no_atom_moved_eV": 3.34, "element_as": "N₂ molecules", "change_of_net_moment_muB": null}, "ground_state": {"method": "r²SCAN+rVV10", "program": "dft", "energy_above_hull_meV_per_atom": 0, "magnetic_order": "none"}, "notes_on_the_results": {"notes": ["Relaxing moves the nearest atoms: 6 Ba by 0.15 Å outwards.", "It has no moment in this cell, where both spins share an odd number of electrons equally, though a lone vacancy would have at least one unpaired. The crystal's gap in r²SCAN+rVV10 is 1.05 eV, and the vacancy leaves 3.0 electrons in the conduction band or near it. Electrons or holes crowd the band of so small a cell, and an estimate of that, 0.07 eV, has been taken off the energy. Even so, the vacancy's energy can lie 0.5 eV from a lone one's.", "A learned potential (PET-OMat) gave DFT its first guess, and found no other low minimum by pushing the atoms around this vacancy.", "The remaining notes are on the crystal's structure and ground state.", "Learned potentials relaxed some other structures of this formula and put them higher, and DFT didn't calculate them, so one may still be lower."]}, "run_times": {"this_property": ["The learned potential PET-OMat, relaxations of a supercell with a vacancy (59 atoms, 1 defect position): 33 s on 16 vCPUs (AMD EPYC).", "r²SCAN+rVV10 relaxation in a fixed cell, 2 runs (2×2×2 k-mesh): 20 s (59 atoms, 4 steps) and 27 s (60 atoms, 5 steps) on 16 vCPUs (AMD EPYC).", "r²SCAN+rVV10 single point, 4 runs (59 atoms, 2×2×2 k-mesh): from 15 s to 28 s (spin-polarised) on 16 vCPUs (AMD EPYC), summing to 86 s.", "r²SCAN+rVV10 single point (10 atoms, 48 k-points): 9 s on 4 vCPUs (AMD EPYC).", "Together these used 45 vCPU-minutes.", "Its runs, timed or not, include those on the perfect crystal, but not any shared ones behind its element's energy."]}}